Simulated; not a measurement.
{"formula": "Sr2Zn4AlSn3", "space_group": "P-4m2", "property": "orbital make-up of the electronic states", "method": {"name": "r²SCAN, with Löwdin's projections of the states", "program": "our DFT code", "known_error": "In our tests on 61 crystals, our DFT code and VASP agreed within 0.05 eV on a centre and 1 point on a share nine times in ten, but another choice of orbitals often changes a share by 10 to 60% of itself, and typically moves a centre by 0.1 eV, or by 0.3 for an early metal's d and 0.7 for a metal's p."}, "notes": ["Our DFT code projects the states on free atoms' orbitals, made orthogonal by Löwdin's method, and our own script averages over energy, so counts and shares are approximate.", "A shell's centre is the mean energy of the middle 80% of its filled states, over all its element's atoms, and its marks are the means around their 10% and 90% points. Its count includes its share of the bonds, so a formally empty shell has one too.", "In our tests against measurement (in arXiv:1505.05245 and arXiv:2007.11150), r²SCAN put the d states of Zn and Cd 1.6 to 3.2 eV too high.", "Energies are from the Fermi level, and states are counted down to −17 eV. A shell may have gaps between its marks, so its centre is a mean and needn't be a level. Weight in a distant band can pull a mark far out, and the centre too.", "Densities of states are of both spins, and are converged to about 5%, except beside narrow peaks and in dips. Those at the Fermi level are averaged over about 0.1 eV, so beside a steep edge they take in its tail.", "The rest of the states lies in shells that aren't named, such as most elements' outer s, or in no orbital, as between the atoms. Most metals' empty p shells aren't projected on, so their neighbours' counts and shares take in part of that weight.", "The empty d shell of Sr is projected on for the shares, and not for the counts.", "The d shell of Sr is wide enough to take in part of the neighbours' states, so its weight at the Fermi level can be too high.", "These states are calculated without spin–orbit coupling, which would split Sn 5p."], "structure": {"cell": {"a": 4.506, "c": 11.42}, "sites": [["Sr", "2g", 0, 0.5, 0.2486], ["Zn", "1a", 0, 0, 0], ["Zn", "1b", 0.5, 0.5, 0], ["Zn", "2g", 0, 0.5, 0.6335], ["Al", "1c", 0.5, 0.5, 0.5], ["Sn", "1d", 0, 0, 0.5], ["Sn", "2g", 0, 0.5, 0.8648]], "relaxed_in": "r²SCAN", "starting_structure": "a calculated one from the Alexandria database"}, "values": {"filled_shells": {"Zn 3d": {"electrons_per_atom": 10.0, "centre_eV": -7.78, "lower_mark_eV": -8.0, "upper_mark_eV": -7.5}, "Al 3p": {"electrons_per_atom": 2.8, "centre_eV": -2.91, "lower_mark_eV": -8.0, "upper_mark_eV": -0.6}, "Sn 5s": {"electrons_per_atom": 1.6, "centre_eV": -7.76, "lower_mark_eV": -9.7, "upper_mark_eV": -3.4}, "Sn 5p": {"electrons_per_atom": 3.9, "centre_eV": -2.78, "lower_mark_eV": -6.1, "upper_mark_eV": -0.8}}, "states_at_the_fermi_level_per_eV_per_atom": 0.22, "mean_states_per_eV_per_atom_in_ranges_from_the_fermi_level": {"−1.5 to 0 eV": 0.35, "−0.3 to 0 eV": 0.21, "0 to 0.3 eV": 0.24, "0 to 1.5 eV": 0.28}, "shares_at_the_fermi_level_percent": {"Sn 5p": 37, "Sr 4d": 20, "Al 3p": 15, "Sn 5s": 4, "Zn 3d": 2, "the rest": 22}, "states_at_the_fermi_level_per_eV_per_atom_of_its_element": {"Sr 4d": 0.22, "Zn 3d": 0.009, "Al 3p": 0.34, "Sn 5s": 0.03, "Sn 5p": 0.27}}, "ground_state": {"method": "r²SCAN", "program": "our DFT code", "energy_above_hull_meV_per_atom": 11, "magnetic_order": "none"}, "notes_on_the_results": {"notes": ["Within 1.5 eV of the Fermi level the density of states, per eV and atom and averaged over about 0.1 eV, is highest (0.51) at +1.20 eV. Within 1.5 eV of the Fermi level it is lowest (0.11) at +0.50 eV."]}, "run_times": {"this_property": ["Our DFT code, r²SCAN single point with density of states, 2 runs (10 atoms, 192 k-points, 1,350-point k-mesh for the density of states): 32 to 33 s each on 16 vCPUs (AMD EPYC).", "Of these, the runs added for the analysis of the shells (methods run: r²SCAN) used 8.8 vCPU-minutes.", "Of these, the runs added for the analysis of the Fermi level (methods run: r²SCAN) used 8.5 vCPU-minutes.", "A calculation may also rest on runs that weren't added for it."]}}